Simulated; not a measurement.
{"formula": "Sc4HfPd5", "space_group": "P4/mmm", "property": "plasma frequency and Fermi velocity", "method": {"name": "r²SCAN", "program": "The DFT code and BoltzTraP2 26.3.1", "known_error": "In our tests on 28 metals, its plasma frequencies missed the measured ones by 13% in the median and were mostly too high, most of all in the magnets Fe and FeSn, at 1.7 and 2.6 times the measured."}, "notes": ["BoltzTraP2 interpolated the bands from 1890 irreducible k-points. The sums over the Fermi surface are at 300 K, without spin–orbit coupling. The plasma frequency is Drude's, unscreened. All electrons are taken to have one mean free path λ, which isn't calculated. Correlations that make electrons heavier are left out."], "values": {"plasma_frequency_eV": 5.67, "rms_fermi_velocity_1e5_m_per_s": 5.48, "resistivity_times_mean_free_path_1e-16_ohm_m2": 8.98, "lowest_plasma_frequency_eV": 5.03, "highest_plasma_frequency_eV": 5.96, "resistivity_times_mean_free_path_along_best_axis_1e-16_ohm_m2": 8.17, "resistivity_times_mean_free_path_along_worst_axis_1e-16_ohm_m2": 11.2}, "structure": {"cell": {"a": 3.304, "c": 16.496}, "sites": [["Sc", "2g", 0, 0, 0.2021], ["Sc", "2g", 0, 0, 0.4005], ["Hf", "1a", 0, 0, 0], ["Pd", "1d", 0.5, 0.5, 0.5], ["Pd", "2h", 0.5, 0.5, 0.0956], ["Pd", "2h", 0.5, 0.5, 0.3006]], "relaxed_in": "r²SCAN", "starting_structure": "a calculated one from the Alexandria database"}, "ground_state": {"method": "r²SCAN", "program": "dft", "energy_above_hull_meV_per_atom": 19, "magnetic_order": "none"}, "notes_on_the_results": {"notes": ["The plasma frequency is 5.96 eV in the ab plane and 5.03 along c, with a root mean square of 5.67. On their own k-mesh, these sums have 0.74 states per eV and atom at the Fermi level.", "The resistivity times λ is 8.17 × 10⁻¹⁶ Ω m² in the ab plane and 11.2 along c, with a harmonic mean of 8.98."]}, "run_times": {"this_property": ["r²SCAN single point with band energies (10 atoms, 288 k-points, bands at 56 k-points): 25 s on 4 vCPUs (AMD EPYC).", "r²SCAN single point with band energies, 9 runs (10 atoms, 288 k-points): from 11 s (bands at 128 k-points) to 28 s (bands at 945 k-points) on 16 vCPUs (AMD EPYC), summing to 3.1 min.", "BoltzTraP2, band interpolation and Boltzmann transport, 5 runs (10 atoms, 10 bands): from 9 s (56 irreducible k-points) to 34 s (1,890 irreducible k-points) on 4 vCPUs (AMD EPYC), summing to 77 s.", "Together these used 56 vCPU-minutes."]}}